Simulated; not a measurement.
{"formula": "ScFeGe", "space_group": "P-62m", "property": "magnetocrystalline anisotropy and orbital moments", "method": {"name": "r²SCAN with spin–orbit coupling, in the projected form, by second variation, summed by tetrahedra, without the spins' canting", "program": "dft", "known_error": "On 20 ferromagnetic metals in our tests, given their measured structures and orders, it had the measured easy direction for 16 and the anisotropy constant within a factor of two for 10, but another order can reverse its sign. r²SCAN has no unique form for spins that can tilt. On 60 random magnets with small cells, in the DFT code but with smearing, older PAW data and coarser k-meshes, the spin–orbit part in its multicollinear form, which we trust less, differed from the projected form's by a median of 21%, and had the other sign for 6."}, "notes": ["These values belong to the calculated collinear order, which may well not be the real one, and another order would have others.", "In the calculated order, spins are parallel out to 2.50 Å, and opposed in all of the Fe–Fe pairs at 4.01 Å and in 2/3 at 4.52 Å. The real crystal's pattern can be another.", "The anisotropy is for 0 K, and includes the dipolar energy. We haven't tested the orbital moments against measurements.", "The remaining notes are on the crystal's structure and ground state.", "r²SCAN puts the magnetic metals Cr, Fe and Co too low in energy beside many of their compounds, so one that has been made can seem unstable, most of all where that element is among its competing phases.", "r²SCAN can give a metal moments that are too large, or that the real one lacks, and can choose the wrong order."], "caution": "The crystal's structure or ground state is in some doubt; see the notes after the results.", "values": {"anisotropy_constant_MJ_per_m3": 0.074, "anisotropy_energy_meV_per_magnetic_atom": 0.023, "easy_axis": "[120]", "hard_axis": "c", "direction_is_clear_of_the_k_point_error": true, "orbital_moments_μB": {"spins along [120]": {"Fe": 0.063}, "spins along a": {"Fe": 0.061}}}, "structure": {"cell": {"a": 6.511, "c": 4.009}, "sites": [["Sc", "3f", 0.4221, 0, 0], ["Fe", "3g", 0.7786, 0, 0.5], ["Ge", "1a", 0, 0, 0], ["Ge", "2d", "1/3", "2/3", 0.5]], "relaxed_in": "r²SCAN", "starting_structure": "a calculated one from the Materials Project"}, "measured": ["The measured direction of the moments is in the basal plane, at 4 K, by neutron diffraction, on a single crystal (Karna et al., arXiv:2009.14387, 2020).", "A measured direction is that of the real order, which may not be the calculated one, and can change with temperature."], "ground_state": {"method": "r²SCAN", "program": "dft", "energy_above_hull_meV_per_atom": 23, "magnetic_order": "antiferromagnetic"}, "notes_on_the_results": {"notes": ["Spin–orbit coupling is added to the collinear state by second variation. In r²SCAN the spin moments within atomic spheres are Fe ±2.80 and ±2.75 μB.", "The easiest direction is [120]. Spins along a cost 0.0225 meV per magnetic atom more, and along c, the hardest, 0.0871. The barrier between the first two is K = 0.074 MJ/m³, to within about 0.012 from the k-points and how they are summed. The order has less symmetry than the crystal, and this is for the domain whose spins are reversed by the shortest step along [110] and kept by that along a.", "In meV per magnetic atom, the energy along a less that along [120] is made of +0.0258 from spin–orbit coupling in second variation with smearing, +0.0074 from removing the smearing and −0.0107 from the dipolar fields between the atoms (without a sample's shape). Half the change in each element's spin–orbit energy is Sc +0.0029, Fe +0.0348, Ge −0.0118. That splits what two elements cause together equally between them, and would add up to the first part if second order were exact.", "Orbital moments are means over a site's atoms, projected on orthogonalised (Löwdin) atomic orbitals, in second variation, and positive where parallel to the atom's spin.", "The dipolar part is summed over the spin density of the run without spin–orbit coupling. It leaves out each atom's field on itself, taking an atom to be all the points that lie nearest to it. With touching spheres as the atoms, it would be −0.0102 meV per magnetic atom, in place of −0.0107.", "In its projected form, r²SCAN sees the spin density only along the direction that is being tested, so a tilt of the spins away from that direction has no exchange field. Symmetry lets the spins cant when they lie along some of these directions. The projected form leaves out the energy of that canting, which can exceed the whole anisotropy, and reverse its sign.", "The finest k-mesh has 1,440 points. The directions' energies are summed on it by tetrahedra, which have no smearing but converge more slowly with the k-mesh. The density, the spin and orbital moments and the elements' shares have a Gaussian smearing of 0.1 eV. The PAW data and the cutoff, of 561 eV, are the defaults of the DFT code.", "The remaining notes are on the crystal's structure and ground state.", "Learned potentials relaxed some other structures of this formula and put them higher, and DFT didn't calculate them, so one may still be lower.", "In its magnetic order, a distortion shifts atoms by up to 0.01 Å, which is averaged out in the structure that is given."]}, "run_times": {"this_property": ["r²SCAN single point (18 atoms, 180 k-points, spin-polarised): 78 s on 8 vCPUs (Intel Xeon).", "NumPy and SciPy, dipolar sum over the spin density: 16 s on 8 vCPUs (Intel Xeon).", "r²SCAN single point with force-theorem magnetic anisotropy, continued from the converged state (18 atoms, 180 k-points, 1,440-point k-mesh for the non-self-consistent bands, spin-polarised): 16 min on 8 vCPUs (Intel Xeon).", "Together these used 2.4 vCPU-hours."]}}